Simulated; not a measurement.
{"material": "amorphous Si₃₅Al₂₆Ca₂₃B₁₆ oxide", "family": "silicate glasses and oxynitrides", "design": {"base": "Si", "second": "Ca", "second_percent": 23, "third": "B", "third_percent": 16, "fourth": "Al", "fourth_percent": 26, "nitrogen": 0}, "nominal_atomic_percent": {"Al": 10.16, "B": 6.25, "Ca": 8.98, "O": 60.94, "Si": 13.67}, "method": "One cell of this glass, which learned potentials quenched from the melt and DFT then relaxed. One cell's values scatter about the glass's. Springs kept the hot anions from pairing. So fast a quench leaves more disorder than a real glass has, and the composition may really crystallise or unmix. VASP then calculated the cells in r²SCAN+rVV10 at one k-point, without spin. A cell counts as relaxed if no force is over 0.15 eV/Å. A learned potential proposes how the ions follow a strain or a field, and directions in which it slides are pinned. That can leave one cell's modulus a fifth too high. The moduli are Voigt's averages, an upper bound. Neighbours are counted within 1.32 times the cation's usual distance to its three nearest anions, and their means are over the cations. The mean bond length averages each kind of bond's median. The formation energy is from the elements' crystals and molecules, whose runs had their own cutoff and k-meshes, with no correction. The electrons' responses are plain r²SCAN's. The spectrum is of independent electrons on a finer mesh, with the empty bands raised by HSE06's shift. Tauc's line is fitted where α is 30,000 to 200,000 per cm, and no gap is given where it ends well below the cells' lowest transitions. The index is at 633 nm, from ε∞ in a finite field, with that spectrum's dispersion.", "check_against_measurements": {"summary": "Against measurements on dense films and bulk glasses of oxides and oxynitrides, this method's mean error, and its root-mean-square error in a change, were: density 1% low and 5% (45 cases); Young's modulus 18% low and 21% (29 cases); index 1% high and 3% (34 cases); dielectric constant κ 3% low and 37% (76 cases); Tauc gap 13% low and 23% (31 cases, and 1 with no value). Over amorphous materials of all sorts, they were 1% high and 2% for 50 bond lengths, and 1% high and 13% for 53 coordination numbers. No formation energy or thermal conductivity was compared.", "properties": {"density": {"bar": "met", "least_change_taken_as_resolved": "12%"}, "Young's modulus": {"bar": "missed, with an error in a change of 21% (23% among films), against a bar of 11% and 64% for predicting no change", "least_change_taken_as_resolved": "26%"}, "refractive index": {"bar": "missed, with an error in a change of 4.1% among films, against a bar of 3.5% and 19% for predicting no change", "least_change_taken_as_resolved": "7%"}, "dielectric constant κ": {"bar": "missed, with an error in a change of 37% (45% among films), against a bar of 15% and 90% for predicting no change", "least_change_taken_as_resolved": "57%"}, "Tauc gap": {"bar": "missed, with an error in a change of 23%, against a bar of 9% and 39% for predicting no change", "least_change_taken_as_resolved": "26%"}, "mean bond length": {"bar": "missed, with an error in a change of 2.7% among films, against a bar of 2% and 22% for predicting no change", "least_change_taken_as_resolved": "4%"}, "mean coordination number": {"bar": "missed, with an error in a change of 13% (15% among films), against a bar of 10% and 69% for predicting no change", "least_change_taken_as_resolved": "17%"}}}, "atoms_in_the_cell": {"Al": 10, "B": 6, "Ca": 9, "O": 61, "Si": 14}, "density_g_per_cm3": 2.672, "youngs_modulus_gpa": 82.768, "mean_coordination": 4.538, "mean_bond_length_angstrom": 1.911, "formation_energy_ev_per_atom": -3.089, "static_dielectric_constant": 6.899, "refractive_index": 1.594, "tauc_gap_ev": 6.643, "bulk_modulus_gpa": 54.735, "shear_modulus_gpa": 33.161, "electronic_dielectric_constant": 2.505, "hse06_gap_between_levels_at_gamma_ev": 5.898, "failures": [], "structure_from_the_learned_potential": {"cubic_cell_side_angstrom": 10.863, "positions_angstrom": {"Al": [[7.881, 7.022, 7.917], [3.569, 5.304, 3.446], [10.589, 1.816, 1.828], [5.122, 9.368, 5.081], [6.074, 0.984, 9.828], [8.58, 7.104, 1.233], [9.817, 1.832, 4.615], [6.105, 8.81, 0.114], [6.85, 8.516, 3.142], [10.766, 4.365, 6.155]], "B": [[2.469, 1.103, 1.432], [9.786, 5.242, 8.688], [2.503, 6.531, 1.282], [8.794, 10.481, 2.373], [3.909, 7.795, 3.133], [5.227, 6.393, 7.714]], "Ca": [[5.499, 6.324, 1.243], [1.882, 10.559, 3.682], [3.09, 9.68, 0.441], [4.889, 3.835, 8.659], [5.649, 0.429, 1.913], [1.099, 2.498, 9.894], [0.449, 4.708, 2.703], [8.696, 7.449, 4.839], [8.23, 1.95, 7.329]], "O": [[9.238, 9.754, 9.776], [5.336, 5.498, 6.668], [1.506, 7.425, 6.314], [1.092, 1.59, 7.62], [0.302, 0.736, 5.185], [6.877, 4.352, 4.761], [4.602, 10.24, 6.52], [4.666, 6.684, 3.459], [5.138, 1.374, 8.411], [5.835, 2.172, 0.268], [9.828, 0.419, 2.708], [2.734, 8.331, 8.59], [1.295, 9.464, 1.831], [9.71, 2.993, 5.992], [3.299, 7.722, 1.879], [6.448, 2.131, 3.467], [3.037, 5.285, 1.761], [1.592, 9.977, 6.757], [7.645, 6.994, 2.742], [8.214, 9.635, 3.24], [8.859, 6.155, 9.045], [1.451, 1.585, 2.22], [7.346, 7.62, 0.103], [8.119, 10.709, 1.112], [0.196, 8.529, 8.388], [1.121, 6.726, 1.722], [3.746, 8.84, 4.027], [5.568, 10.398, 10.557], [2.453, 1.068, 0.077], [9.99, 10.781, 7.468], [8.149, 3.322, 0.42], [5.743, 8.929, 1.864], [3.431, 1.794, 6.427], [6.477, 8.307, 4.861], [8.617, 8.535, 7.42], [1.532, 3.687, 6.034], [6.305, 4.227, 2.074], [2.711, 3.36, 8.473], [4.652, 7.959, 10.385], [10.177, 1.144, 0.093], [10.825, 3.421, 0.888], [6.984, 3.76, 7.459], [5.908, 4.716, 10.476], [10.551, 5.27, 7.598], [8.274, 1.025, 5.056], [2.156, 5.879, 4.245], [6.16, 7.252, 8.115], [4.082, 6.143, 8.477], [9.974, 4.146, 9.55], [2.527, 6.621, 10.665], [7.822, 0.997, 9.529], [6.043, 1.541, 6.088], [0.467, 8.025, 3.915], [7.924, 6.05, 6.412], [3.462, 0.404, 2.109], [9.855, 8.216, 1.617], [5.845, 10.709, 4.136], [10.623, 5.761, 4.964], [4.431, 3.879, 3.881], [10.15, 2.851, 3.26], [9.389, 5.554, 1.045]], "Si": [[3.498, 7.224, 9.546], [8.891, 0.275, 10.571], [0.526, 0.356, 6.724], [1.034, 6.802, 4.889], [5.986, 3.696, 3.588], [9.522, 4.175, 0.262], [6.556, 3.608, 0.546], [2.238, 2.722, 7.091], [4.735, 0.934, 6.893], [0.471, 8.158, 2.177], [1.542, 8.52, 7.504], [6.836, 4.856, 6.308], [6.724, 1.067, 4.69], [9.677, 9.366, 8.284]]}}, "structure_relaxed_by_dft": {"cubic_cell_side_angstrom": 10.866, "positions_angstrom": {"Al": [[7.866, 7.041, 7.921], [3.585, 5.3, 3.472], [10.591, 1.819, 1.824], [5.121, 9.361, 5.091], [6.068, 0.991, 9.836], [8.584, 7.118, 1.21], [9.824, 1.829, 4.618], [6.09, 8.806, 0.106], [6.848, 8.517, 3.137], [10.774, 4.358, 6.152]], "B": [[2.481, 1.11, 1.406], [9.785, 5.246, 8.676], [2.498, 6.526, 1.295], [8.794, 10.494, 2.377], [3.909, 7.8, 3.131], [5.212, 6.396, 7.705]], "Ca": [[5.513, 6.326, 1.245], [1.896, 10.593, 3.667], [3.082, 9.669, 0.444], [4.89, 3.852, 8.663], [5.661, 0.421, 1.916], [1.102, 2.503, 9.893], [0.504, 4.679, 2.702], [8.685, 7.412, 4.817], [8.233, 1.958, 7.334]], "O": [[9.246, 9.769, 9.786], [5.326, 5.488, 6.664], [1.511, 7.427, 6.318], [1.103, 1.597, 7.623], [0.304, 0.735, 5.189], [6.886, 4.354, 4.762], [4.624, 10.234, 6.54], [4.673, 6.686, 3.455], [5.142, 1.387, 8.419], [5.837, 2.17, 0.28], [9.841, 0.417, 2.709], [2.715, 8.327, 8.608], [1.302, 9.464, 1.843], [9.714, 2.987, 5.998], [3.293, 7.717, 1.88], [6.462, 2.123, 3.471], [3.03, 5.273, 1.789], [1.593, 9.983, 6.777], [7.641, 6.999, 2.72], [8.202, 9.644, 3.232], [8.864, 6.171, 9.029], [1.458, 1.595, 2.196], [7.348, 7.638, 0.083], [8.111, 10.741, 1.115], [0.17, 8.517, 8.369], [1.113, 6.724, 1.733], [3.745, 8.845, 4.03], [5.575, 10.4, 10.559], [2.456, 1.058, 0.05], [9.998, 10.796, 7.483], [8.157, 3.315, 0.447], [5.73, 8.916, 1.86], [3.44, 1.791, 6.427], [6.472, 8.299, 4.852], [8.584, 8.564, 7.429], [1.536, 3.677, 6.017], [6.302, 4.226, 2.082], [2.717, 3.373, 8.468], [4.643, 7.954, 10.387], [10.177, 1.155, 0.094], [10.832, 3.433, 0.884], [6.982, 3.76, 7.466], [5.921, 4.72, 10.484], [10.572, 5.264, 7.597], [8.286, 1.014, 5.053], [2.172, 5.884, 4.264], [6.143, 7.263, 8.098], [4.07, 6.141, 8.479], [9.95, 4.137, 9.541], [2.526, 6.606, 10.679], [7.816, 1.008, 9.531], [6.054, 1.537, 6.091], [0.465, 8.019, 3.92], [7.918, 6.058, 6.423], [3.471, 0.406, 2.089], [9.851, 8.227, 1.622], [5.842, 10.702, 4.144], [10.628, 5.754, 4.962], [4.436, 3.865, 3.898], [10.161, 2.85, 3.261], [9.384, 5.569, 1.023]], "Si": [[3.486, 7.216, 9.554], [8.884, 0.288, 10.574], [0.53, 0.361, 6.732], [1.037, 6.799, 4.896], [5.994, 3.686, 3.595], [9.523, 4.181, 0.258], [6.562, 3.605, 0.558], [2.248, 2.726, 7.086], [4.746, 0.933, 6.902], [0.464, 8.161, 2.189], [1.533, 8.518, 7.511], [6.836, 4.858, 6.31], [6.734, 1.054, 4.694], [9.666, 9.376, 8.286]]}}, "run_times": ["melt and quench on the learned potential PET-MAD-S 1.6 (with VASP's single points, to correct its pressure), 6 runs (97 to 102 atoms): 5,633 to 8,562 s each on 4 vCPUs (AMD EPYC).", "r²SCAN+rVV10 relaxation in VASP, 6 runs (97 to 102 atoms): 373 to 1,084 s each on 16 vCPUs (AMD EPYC, Intel Xeon).", "r²SCAN response to a field in VASP, 4 runs (97 to 100 atoms): 844 to 1,570 s each on 16 vCPUs (Intel Xeon).", "r²SCAN response to a field in VASP (again, by damped steps, as the Born charges had missed their sum rule), 2 runs (97 to 100 atoms): 1,773 to 2,065 s each on 16 vCPUs (AMD EPYC).", "r²SCAN+rVV10 force constants in VASP, 4 runs (97 to 100 atoms): 592 to 846 s each on 16 vCPUs (AMD EPYC, Intel Xeon).", "r²SCAN+rVV10 elastic constants in VASP, 6 runs (97 to 102 atoms): 744 to 1,489 s each on 16 vCPUs (AMD EPYC, Intel Xeon).", "HSE06 levels in VASP, 4 runs (97 to 100 atoms): 164 to 469 s each on 16 vCPUs (AMD EPYC).", "r²SCAN optical spectrum in VASP, 4 runs (97 to 100 atoms): 510 to 711 s each on 16 vCPUs (AMD EPYC, Intel Xeon)."]}